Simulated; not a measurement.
{"reaction": "[Ru(OH)₂(H₂O)₄]⁺ + e⁻ ⇌ [Ru(OH)₂(H₂O)₄]", "what": "Reduction of Ru(III) with only water's ligands, at a net charge of +1, to Ru(II), with no proton", "about": "An equilibrium in water at 25 °C and infinite dilution, of the sort that decides what wet etches, cleans and polishes dissolve and keep in solution. A complex here has one central atom, and is given in its lowest form found, with whatever number of bound waters that has. Ions and ligands are crossed to fill series, so many of these species would really precipitate, polymerise or react further, or form too slowly to be seen, and none of that is considered.", "series": ["Reduction of M(III) with only water's ligands, at a net charge of +1, to M(II), with no proton", "Reduction of Ru(III) with only water's ligands, at a net charge of q, to Ru(II), with no proton"], "method": {"solvent": "There are two models of the water, both inside a continuum. The fuller one gives each solute 12 explicit outer waters, beyond any that are bound to its centre. The other has no outer waters. The continuum has no hydrogen bonds, and hydrates small or highly charged ions too weakly, so without outer waters a reaction that neutralises charge is often too favourable by many powers of ten.", "structures": "The learned potential OrbMol-v2, with a cheap continuum and corrections from DFT, searched the number of bound waters, the donors, the protons' places, the shape and the conformation. The lowest forms were then relaxed in B3LYP-D4 by PySCF, in C-PCM water with SMD's radii, with def2-SVP on H to F, def2-TZVP on heavier atoms (less the main groups' f functions), and diffuse functions on N, chalcogens and halogens. They were ranked by their free energy in ωB97M-V, the main method, less 8 kJ/mol for each bound water, which is our estimate of its gain from outer waters. The lowest was given outer waters, as were any close second and any likely form with one or two more bound waters, which may last only among outer ones. The lowest of those was then taken, by that method and the potential's vibrations, or by DFT's own where those were in doubt. It's used in every method. The model with no outer waters uses the form from which that cluster was begun, which needn't be its own lowest. Except under its clusters, a species is described below as it is with no outer waters.", "outer_waters": "The learned potential searched about 250 arrangements of the outer waters on that form, and B3LYP-D4 relaxed the whole of the likeliest cluster in which the solute keeps its protons and ligands. Its vibrations are from one-sided differences of DFT's forces, less the potential's estimate of their anharmonic error. A solute X has the chemical potential of X(H₂O)₁₂, less that of (H₂O)₁₂ at a twelfth of the liquid's concentration. One minimum so stands for the liquid's many arrangements. Bound waters may come off as it relaxes, which leaves more than 12 outer ones, and those further ones are subtracted at water's own chemical potential. The solute's conformation isn't searched again among the waters, so it may keep an inner hydrogen bond that they would really open. A free ligand, or an ion with only water's ligands, usually has the mean of two or three independent searches. Any CCSD(T) value with outer waters is ωB97M-V's, plus what CCSD(T) changes in the reaction without them, in which each proton is for this counted as H₃O⁺ less H₂O. There is none if a species has another form among the waters.", "free_energies": "All methods share the terms for nuclear motion: a rigid rotor with B3LYP-D4's unscaled harmonic vibrations, from differences of its forces, with Grimme's free-rotor entropy for modes under about 100 cm⁻¹. Small imaginary wavenumbers, which waters' nearly free turns often give, count as real. The terms include the spin's multiplicity and the symmetry number, which for a complex and its clusters is that of its donors on the nearest ideal polyhedron, halved if it's chiral and its ligand isn't. A linear complex has the whole molecule's, if that is larger. Other forms, conformers and orbital degeneracy aren't counted. Solutes are at 1 mol/L, and water is the pure liquid.", "energies": "Final energies are single points by PySCF, in the def2-TZVPD basis with density fitting, in SMD's continuum of water at 25 °C, with SMD18's radii for Br and I and at least 2 Å for each metal. Elements past Kr have def2's scalar-relativistic core potentials, and there is no other relativity, no spin–orbit coupling and no counterpoise correction. The second continuum is C-PCM, with 1.2 times the van der Waals radii (1.32 Å for H, and at least 2.4 Å for metals) and no surface tensions. The values in a vacuum are on the same structures. There most ions with two or more negative charges don't bind their last electrons, which only the basis holds in. Open shells are unrestricted. Several fillings of the centre's open shell were tried where its levels lie close. ", "water": "With outer waters, a water molecule's chemical potential is the step from (H₂O)₁₂ to (H₂O)₁₃, by the means of about 16 searches of each. Without them, it's that of one molecule in the continuum, at 55.34 mol/L.", "protons": "With outer waters, the proton's chemical potential is calculated, as the step from (H₂O)₁₂ to H⁺(H₂O)₁₂. Without them it isn't calculated: its hydration free energy is −1112.5 kJ/mol, which Tissandier and colleagues derived from measurements (as given by Kelly, Cramer and Truhlar, J. Phys. Chem. B 111, 408).", "electrons": "The electron is at the standard hydrogen electrode, with H₂ gas at 1 bar calculated in the same method.", "properties": "Charges, spins and Wiberg's bond orders are of ωB97M-V's orbitals in SMD, in intrinsic atomic orbitals that are built on the free atoms' Hartree–Fock orbitals. The frontier levels are that calculation's too, where the lowest empty one is often a diffuse state, and the dipole is about the centre of mass.", "tests": "Of 464 species that were searched again with twice the starts, 13 came out over 14 kJ/mol lower with outer waters, which is 2.5 powers of ten in a constant, and 13 as much higher. The largest fall was 25 kJ/mol. Of 925 searches of outer waters on ions that had several, 1 ended over 25 kJ/mol above their middle one, or the lower of two. Such a stray is left out, but wouldn't be noticed in a complex with a ligand, which nearly always has only one. In 189 reactions with no outer waters, ωB97M-V/def2-QZVPPD was 2.9 kJ/mol from the main method on average (4.2% of their free energies' mean size). In 189 reactions with no outer waters, ωB97M-V by Psi4 was 0.9 kJ/mol from the main method on average (1.3% of their free energies' mean size).", "runs": "The runs below include those on rival forms, whose warnings needn't apply to the forms that are used."}, "results": [{"model": "with 12 outer waters", "equation": "[Ru(OH)₂(H₂O)₄]⁺ + e⁻ ⇌ [Ru(OH)₂(H₂O)₄]", "known_error": "Against 76 potentials that were measured, or follow from measured constants, ωB97M-V's values with 12 outer waters were 0.20 V off on average (34% of their mean size), with a mean error of +0.12. The other methods' average misses were: PBE0-D3(BJ) 0.19, r²SCAN-D4 0.31, CCSD(T) 0.08 (on 12). Between like-charged cases that differ only in the ion or the ligand, the 104 changes were off by 35% of their measured mean size, and 96% of the 83 of 0.2 V or more had the right sign. Within one oxidation state, the 46 changes were off by 14% of their measured mean size, and 100% of the 35 of 0.2 V or more had the right sign. The check of ωB97M-V, whose marks were 0.3 V, 50% and 85%, was passed. For the 4 with this case's charges, the mean error was +0.19. For the 5 with this ion, the mean error was +0.05, with a standard deviation of 0.07. For the 47 with only water's ligands, the mean error was +0.14, with a standard deviation of 0.27.", "scatter": "Independent searches of one solute's outer waters scatter by about 6 kJ/mol, which here is a standard deviation of about 0.05 in the value.", "standard potential against the hydrogen electrode, in V": {"ωB97M-V": -0.59, "PBE0-D3(BJ)": -0.7, "r²SCAN-D4": -1.04}, "agreement": "The 3 methods agree in sign, and span 0.45, or 76% of ωB97M-V's value. They share the structures and the model of the water, whose errors aren't in that spread."}, {"model": "with no outer waters", "equation": "[Ru(OH)₂(H₂O)₄]⁺ + e⁻ ⇌ [Ru(OH)₂(H₂O)₄]", "known_error": "Against 76 potentials that were measured, or follow from measured constants, ωB97M-V's values with no outer waters were 0.47 V off on average (83% of their mean size), with a mean error of +0.43. The other methods' average misses were: PBE0-D3(BJ) 0.36, r²SCAN-D4 0.27, LC-ωPBE-D3(BJ) 0.44, CCSD(T) 0.29 (on 12). Between like-charged cases that differ only in the ion or the ligand, the 104 changes were off by 29% of their measured mean size, and 99% of the 83 of 0.2 V or more had the right sign. Within one oxidation state, the 46 changes were off by 18% of their measured mean size, and 100% of the 35 of 0.2 V or more had the right sign. The check of ωB97M-V, whose marks were 0.3 V, 50% and 85%, was missed. For the 4 with this case's charges, the mean error was +0.48. For the 5 with this ion, the mean error was +0.47, with a standard deviation of 0.24. For the 47 with only water's ligands, the mean error was +0.43, with a standard deviation of 0.37.", "standard potential against the hydrogen electrode, in V": {"ωB97M-V": -0.65, "PBE0-D3(BJ)": -1.0, "r²SCAN-D4": -1.25, "LC-ωPBE-D3(BJ)": -0.98}, "agreement": "The 4 methods agree in sign, and span 0.60, or 92% of ωB97M-V's value. They share the structures and the model of the water, whose errors aren't in that spread.", "in_another_continuum": {"ωB97M-V in C-PCM": -0.51}}], "free_energy's_parts_kJ_per_mol, with H₂ as the reductant": {"ωB97M-V energy in a vacuum": 968.1, "ωB97M-V SMD solvation": 230.8, "the protons' cited hydration": -1112.5, "B3LYP-D4 nuclear motion, with spin and symmetry": -23.3, "total with no outer waters": 63.0, "ωB97M-V change to the model with outer waters": -5.7, "total with 12 outer waters": 57.3}, "species": [{"species": "[Ru(OH)₂(H₂O)₄]⁺", "spin": "doublet", "spins_tried": ["doublet"], "ωB97M-V_⟨S²⟩": 0.753, "coordination_number": 6, "shape": "octahedral", "opposite_each_other": ["H₂O and H₂O", "H₂O and OH", "H₂O and OH"], "bonds_to_the_centre": [{"donor": "OH", "B3LYP-D4_lengths_Å": [1.943, 1.943], "ωB97M-V_bond_orders": [0.69, 0.69]}, {"donor": "H₂O", "B3LYP-D4_lengths_Å": [2.113, 2.113, 2.158, 2.161], "ωB97M-V_bond_orders": [0.31, 0.31, 0.25, 0.25]}], "ωB97M-V_charges_e": {"Ru": 1.33, "H₂O, on average": 0.18, "OH, on average": -0.52}, "ωB97M-V_spin_on_the_centre": 0.84, "most_positive_proton": {"on": "O", "ωB97M-V_charge_e": 0.44, "B3LYP-D4_bond_length_Å": 0.973}, "ωB97M-V_levels_eV": {"highest filled": -8.914, "lowest empty": 0.023}, "ωB97M-V_dipole_D": 7.36, "ωB97M-V_SMD_solvation_energy_kJ_per_mol": -383.0, "B3LYP-D4_zero_point_energy_kJ_per_mol": 337.6, "symmetry_number": 2, "searched": {"relaxations by the learned potential": 396, "constitutions ranked by DFT": 10, "forms that DFT began to relax": 12}, "B3LYP-D4_harmonic_wavenumbers_cm⁻¹": "80 100 111 118 136 139 162 169 184 206 220 229 258 332 334 354 365 405 413 492 499 547 588 604 627 672 686 721 756 990 1003 1589 1593 1595 1598 3707 3710 3731 3734 3751 3753 3779 3780 3805 3808", "B3LYP-D4_atoms_Å": "Ru 0.000 0.000 0.000; O -0.901 1.620 -1.111; O 0.762 -1.371 1.147; O 1.480 1.308 0.752; O -1.300 0.621 1.607; O -1.503 -1.284 -0.745; O 1.038 -0.453 -1.579; H -0.840 2.495 -0.693; H -1.840 1.494 -1.329; H 0.308 -2.220 1.018; H 2.112 0.840 1.326; H 2.023 1.724 0.060; H -0.844 0.886 2.423; H -1.969 -0.031 1.877; H -1.195 -1.784 -1.521; H -1.796 -1.958 -0.106; H 1.920 -0.048 -1.545", "its_clusters_with_outer_waters": [{"hydrogen_bonds_given_to_the_outer_waters": 9, "hydrogen_bonds_taken_from_them": 5, "ωB97M-V_charge_on_them_e": 0.29, "B3LYP-D4_bonds_to_the_centre_Å": {"OH": [1.981, 2.001], "H₂O": [2.09, 2.109, 2.11, 2.123]}, "ωB97M-V_chemical_potential_less_that_with_no_outer_waters_kJ_per_mol": -50.7}, {"hydrogen_bonds_given_to_the_outer_waters": 9, "hydrogen_bonds_taken_from_them": 5, "ωB97M-V_charge_on_them_e": 0.26, "B3LYP-D4_bonds_to_the_centre_Å": {"OH": [1.984, 1.985], "H₂O": [2.098, 2.098, 2.109, 2.124]}, "ωB97M-V_chemical_potential_less_that_with_no_outer_waters_kJ_per_mol": -57.0}, {"hydrogen_bonds_given_to_the_outer_waters": 9, "hydrogen_bonds_taken_from_them": 5, "ωB97M-V_charge_on_them_e": 0.27, "B3LYP-D4_bonds_to_the_centre_Å": {"OH": [1.976, 2.005], "H₂O": [2.095, 2.098, 2.106, 2.133]}, "ωB97M-V_chemical_potential_less_that_with_no_outer_waters_kJ_per_mol": -47.0}], "the_first_cluster's_B3LYP-D4_atoms_Å": "Ru 0.000 0.000 0.000; O -1.288 1.409 -0.899; O 1.170 -1.323 0.896; O 1.444 1.477 0.427; O -0.899 0.476 1.826; O -1.461 -1.489 -0.393; O 0.829 -0.358 -1.786; H -1.220 2.351 -0.596; H -2.236 1.136 -0.876; H 1.018 -2.233 0.555; H 2.331 1.048 0.543; H 1.541 2.158 -0.289; H -0.824 1.436 2.090; H -1.850 0.201 1.942; H -1.141 -2.094 -1.107; H -1.636 -2.048 0.425; H 1.788 -0.223 -1.728; O -3.651 0.100 -0.680; H -3.028 -0.659 -0.759; H -4.323 -0.019 -1.368; O -0.755 3.064 2.459; H -0.714 3.488 1.569; H 0.083 3.291 2.889; O -0.780 3.942 -0.140; H -1.309 4.686 -0.464; H 0.063 3.946 -0.657; O -1.965 -2.818 1.843; H -1.206 -2.591 2.437; H -1.852 -3.773 1.638; O 1.466 3.346 -1.520; H 1.198 2.836 -2.333; H 2.252 3.860 -1.755; O 0.895 -3.989 -0.089; H 0.561 -3.714 -0.969; H 0.155 -4.489 0.313; O -0.093 -2.729 -2.365; H -0.375 -2.867 -3.281; H 0.360 -1.833 -2.320; O -1.301 -5.401 1.084; H -1.088 -6.046 1.777; H -1.866 -5.882 0.459; O -3.426 -0.415 2.087; H -3.155 -1.355 2.046; H -3.744 -0.215 1.182; O 3.537 -0.197 0.777; H 2.729 -0.782 0.880; H 3.955 -0.171 1.651; O 0.255 -2.095 3.307; H 0.029 -1.326 3.850; H 0.653 -1.713 2.477; O 0.640 1.718 -3.508; H 0.605 0.921 -2.913; H -0.284 1.910 -3.728"}, {"species": "[Ru(OH)₂(H₂O)₄]", "spin": "singlet", "spins_tried": ["singlet"], "coordination_number": 6, "shape": "distorted octahedral", "opposite_each_other": ["H₂O and H₂O", "H₂O and OH", "H₂O and OH"], "bonds_to_the_centre": [{"donor": "OH", "B3LYP-D4_lengths_Å": [2.087, 2.091], "ωB97M-V_bond_orders": [0.43, 0.43]}, {"donor": "H₂O", "B3LYP-D4_lengths_Å": [2.15, 2.155, 2.22, 2.223], "ωB97M-V_bond_orders": [0.28, 0.27, 0.23, 0.22]}], "ωB97M-V_charges_e": {"Ru": 0.87, "H₂O, on average": 0.11, "OH, on average": -0.65}, "most_positive_proton": {"on": "O", "ωB97M-V_charge_e": 0.432, "B3LYP-D4_bond_length_Å": 0.971}, "ωB97M-V_levels_eV": {"highest filled": -7.134, "lowest empty": 0.586}, "ωB97M-V_dipole_D": 6.03, "ωB97M-V_SMD_solvation_energy_kJ_per_mol": -152.3, "B3LYP-D4_zero_point_energy_kJ_per_mol": 329.1, "symmetry_number": 2, "searched": {"relaxations by the learned potential": 258, "constitutions ranked by DFT": 5, "forms that DFT began to relax": 6}, "B3LYP-D4_harmonic_wavenumbers_cm⁻¹": "100 103 124 135 142 157 159 161 168 172 184 267 273 312 318 360 369 429 440 444 455 546 558 590 602 656 664 716 743 753 754 1559 1560 1591 1593 3317 3335 3720 3732 3787 3789 3793 3794 3795 3802", "B3LYP-D4_atoms_Å": "Ru 0.000 0.000 0.000; O -1.000 -1.895 -0.581; O -2.050 0.280 0.276; O 0.860 1.808 0.604; O 0.267 -0.656 2.030; O 2.187 -0.161 -0.368; O -0.247 0.709 -2.020; H 0.601 0.074 2.580; H -2.257 0.398 1.214; H 2.663 -0.721 0.266; H -1.831 -1.458 -0.257; H -1.157 1.011 -2.181; H 0.619 2.526 0.002; H -0.568 -0.919 2.451; H -0.838 -2.637 0.022; H 2.224 0.760 0.002; H -0.092 0.024 -2.691", "its_clusters_with_outer_waters": [{"hydrogen_bonds_given_to_the_outer_waters": 9, "hydrogen_bonds_taken_from_them": 6, "ωB97M-V_charge_on_them_e": -0.14, "B3LYP-D4_bonds_to_the_centre_Å": {"OH": [2.12, 2.124], "H₂O": [2.151, 2.167, 2.197, 2.209]}, "ωB97M-V_chemical_potential_less_that_with_no_outer_waters_kJ_per_mol": -64.5}, {"hydrogen_bonds_given_to_the_outer_waters": 10, "hydrogen_bonds_taken_from_them": 7, "ωB97M-V_charge_on_them_e": -0.13, "B3LYP-D4_bonds_to_the_centre_Å": {"OH": [2.12, 2.131], "H₂O": [2.158, 2.179, 2.202, 2.206]}, "ωB97M-V_chemical_potential_less_that_with_no_outer_waters_kJ_per_mol": -59.9}, {"hydrogen_bonds_given_to_the_outer_waters": 10, "hydrogen_bonds_taken_from_them": 7, "ωB97M-V_charge_on_them_e": -0.15, "B3LYP-D4_bonds_to_the_centre_Å": {"OH": [2.124, 2.128], "H₂O": [2.164, 2.172, 2.201, 2.202]}, "ωB97M-V_chemical_potential_less_that_with_no_outer_waters_kJ_per_mol": -68.5}], "the_first_cluster's_B3LYP-D4_atoms_Å": "Ru 0.000 0.000 0.000; O -0.462 -2.109 -0.406; O -1.931 0.177 0.857; O 0.438 2.038 0.406; O 0.934 -0.681 1.833; O 1.972 -0.279 -0.956; O -0.840 0.652 -1.870; H 1.640 -0.104 2.215; H -1.956 0.917 1.484; H 2.353 -1.107 -0.589; H -1.122 -2.391 0.271; H -1.811 0.465 -1.890; H 0.079 2.564 -0.324; H 0.344 -0.966 2.578; H 0.343 -2.631 -0.222; H 2.556 0.461 -0.660; H -0.412 0.174 -2.617; O -0.715 -1.549 3.800; H -1.410 -1.856 3.172; H -0.975 -0.650 4.125; O -3.432 0.195 -1.244; H -3.986 0.988 -1.292; H -2.946 0.250 -0.350; O -1.070 2.543 2.453; H -1.218 3.497 2.524; H -0.443 2.407 1.663; O 3.026 0.847 2.702; H 3.137 1.336 1.844; H 3.804 0.274 2.775; O 1.679 -2.024 5.126; H 0.807 -2.026 4.675; H 1.531 -2.461 5.993; O 1.370 -3.233 7.627; H 1.188 -4.185 7.569; H 0.619 -2.875 8.127; O -2.278 -2.197 1.662; H -3.204 -2.473 1.608; H -2.246 -1.199 1.395; O 2.963 1.933 0.250; H 3.378 2.741 -0.084; H 1.943 2.104 0.302; O 1.807 0.739 5.253; H 1.814 -0.249 5.285; H 2.232 0.944 4.395; O -0.918 1.012 4.714; H 0.041 0.987 4.945; H -0.965 1.587 3.912; O 0.928 -0.676 -3.485; H 1.356 -0.163 -4.187; H 1.483 -0.534 -2.684; O 2.192 -2.655 0.433; H 1.854 -2.085 1.164; H 2.836 -3.262 0.827"}], "run_times": ["a search by a learned potential (OrbMol-v2, with a cheap continuum), with single points by B3LYP-D4 in C-PCM water in PySCF, 4 runs (3 to 17 atoms): 18 to 231 s each on 8 vCPUs (AMD EPYC).", "relaxation of the likeliest forms by B3LYP-D4 in C-PCM water, in PySCF, 3 runs (17 atoms): 319 to 1,192 s each on 8 vCPUs (AMD EPYC).", "a search by a learned potential (OrbMol-v2, with a cheap continuum), with single points and forces by B3LYP-D4 in C-PCM water in PySCF, 2 runs (17 atoms): 179 to 231 s each on 8 vCPUs (AMD EPYC).", "relaxation of the likeliest forms by B3LYP-D4 in C-PCM water, in PySCF (3 atoms): 17 s on 4 vCPUs (AMD EPYC).", "vibrations by B3LYP-D4 in C-PCM water, in PySCF, 2 runs (2 to 3 atoms): 5 to 7 s each on 4 vCPUs (AMD EPYC).", "def2-TZVPD single points in PySCF, in four functionals in SMD water, and in ωB97M-V also in C-PCM and a vacuum, 7 runs (2 to 17 atoms): 5 to 539 s each on 4 vCPUs (AMD EPYC, Intel Xeon).", "vibrations by B3LYP-D4 in C-PCM water, in PySCF, 2 runs (17 atoms): 284 to 323 s each on 16 vCPUs (AMD EPYC).", "a search of outer waters by a learned potential (OrbMol-v2, with a cheap continuum), 6 runs (53 atoms): 512 to 1,210 s each on 32 vCPUs (AMD EPYC, Intel Xeon).", "relaxation with outer waters by B3LYP-D4 in C-PCM water, in PySCF, 6 runs (53 atoms): 519 to 1,361 s each on 16 vCPUs (AMD EPYC, Intel Xeon).", "vibrations with outer waters by B3LYP-D4 in C-PCM water, in PySCF, 15 runs (53 atoms): 1,294 to 2,352 s each on 32 vCPUs (AMD EPYC, Intel Xeon).", "def2-TZVPD single points in PySCF, in three functionals in SMD water, 6 runs (53 atoms): 1,238 to 1,519 s each on 16 vCPUs (AMD EPYC, Intel Xeon).", "relaxation by B3LYP-D4 in C-PCM water, in PySCF (2 atoms): 17 s on 4 vCPUs (AMD EPYC)."]}